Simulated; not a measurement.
{"formula": "Ta5Ga2C3", "space_group": "R-3m", "property": "plasma frequency and Fermi velocity", "method": {"name": "r²SCAN", "program": "The DFT code and BoltzTraP2 26.3.1", "known_error": "In our tests on 28 metals, its plasma frequencies missed the measured ones by 13% in the median and were mostly too high, most of all in the magnets Fe and FeSn, at 1.7 and 2.6 times the measured."}, "notes": ["BoltzTraP2 interpolated the bands from 1250 irreducible k-points. The sums over the Fermi surface are at 300 K, without spin–orbit coupling. The plasma frequency is Drude's, unscreened. All electrons are taken to have one mean free path λ, which isn't calculated. Correlations that make electrons heavier are left out."], "structure": {"cell": {"a": 3.099, "c": 48.81}, "sites": [["Ta", "3a", 0, 0, 0], ["Ta", "6c", 0, 0, 0.192], ["Ta", "6c", 0, 0, 0.2808], ["Ga", "6c", 0, 0, 0.097], ["C", "3b", 0, 0, 0.5], ["C", "6c", 0, 0, 0.3601]], "relaxed_in": "r²SCAN", "starting_structure": "a calculated one, made by putting other elements into a structure from the Materials Project or the Crystallography Open Database and relaxing it with the learned potential PET-OMat"}, "values": {"plasma_frequency_eV": 3.25, "rms_fermi_velocity_1e5_m_per_s": 5.13, "resistivity_times_mean_free_path_1e-16_ohm_m2": 26.9, "lowest_plasma_frequency_eV": 1.57, "highest_plasma_frequency_eV": 3.82, "resistivity_times_mean_free_path_along_best_axis_1e-16_ohm_m2": 20.0, "resistivity_times_mean_free_path_along_worst_axis_1e-16_ohm_m2": 85.2}, "ground_state": {"method": "r²SCAN", "program": "dft", "energy_above_hull_meV_per_atom": 0, "magnetic_order": "none"}, "notes_on_the_results": {"notes": ["The plasma frequency is 3.82 eV in the ab plane and 1.57 along c, with a root mean square of 3.25. On their own k-mesh, these sums have 0.21 states per eV and atom at the Fermi level.", "The resistivity times λ is 20.0 × 10⁻¹⁶ Ω m² in the ab plane and 85.2 along c, with a harmonic mean of 26.9."]}, "run_times": {"this_property": ["r²SCAN single point with band energies (10 atoms, 338 k-points, bands at 65 k-points): 15 s on 4 vCPUs (AMD EPYC).", "r²SCAN single point with band energies, 6 runs (10 atoms, 338 k-points): from 9 s (bands at 169 k-points) to 30 s (bands at 1,250 k-points) on 16 vCPUs (AMD EPYC), summing to 81 s.", "BoltzTraP2, band interpolation and Boltzmann transport, 4 runs (10 atoms, 4 bands): from 4 s (65 irreducible k-points) to 10 s (1,250 irreducible k-points) on 4 vCPUs (AMD EPYC), summing to 22 s.", "Together these used 24 vCPU-minutes."]}}